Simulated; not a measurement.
{"formula": "In3CrO6", "space_group": "P2_1/c", "property": "effective masses", "method": {"name": "r²SCAN+U without spin–orbit coupling or phonons, as the bare bands' conductivity masses, averaged over each edge's carriers at 300 K", "program": "The DFT code and BoltzTraP2 26.3.1"}, "notes": ["A carrier's mass is the harmonic mean over directions.", "The distance to the next band is the least at one k-point, among the states within 0.1 eV of the edge.", "Spin–orbit coupling on its heavy atoms can change the masses markedly.", "The moments are held in their order, which a real crystal may have lost at 300 K. Another order, even of nearly the same energy, can halve or double a heavy mass.", "These masses can depend strongly on the U, and with the same U two codes differed by a quarter in one of our tests. Real carriers in such a crystal may hop as small polarons, which are left out.", "The remaining notes are on the crystal's structure and ground state.", "In our tests on oxides, the gap in r²SCAN with a U missed measured ones by 0.5 eV on average, and was about as often too wide as too narrow.", "r²SCAN+U can choose the wrong magnetic order, or give one to a crystal that really has none."], "caution": "Some of these results are doubtful; see the notes after them.", "values": {"electron_mass_mₑ": 0.27, "electron_masses_by_direction_mₑ": {"along b": 0.26, "at 16° from c": 0.27, "at 16° from the normal to the bc plane": 0.29}, "electron_density_of_states_mass_mₑ": 0.27, "effective_density_of_conduction_states_at_300_K_per_cm3": 3.4e+18, "distance_to_the_next_conduction_band_of_its_spin_eV": 1.72, "hole_mass_mₑ": 5.0, "hole_masses_by_direction_mₑ": {"at 4° from c": 3.7, "along b": 3.7, "at 4° from the normal to the bc plane": 18}, "hole_density_of_states_mass_mₑ": 4.7, "effective_density_of_valence_states_at_300_K_per_cm3": 2.6e+20, "distance_to_the_next_valence_band_of_its_spin_eV": 0.0}, "structure": {"cell": {"a": 5.278, "b": 5.473, "c": 9.562, "beta": 124}, "sites": [["In", "2a", 0, 0, 0], ["In", "4e", 0.2256, 0.0589, 0.7486], ["Cr", "2d", 0.5, 0, 0.5], ["O", "4e", 0.1276, 0.1843, 0.4278], ["O", "4e", 0.2413, 0.7021, 0.4197], ["O", "4e", 0.402, 0.0762, 0.264]], "relaxed_in": "r²SCAN+U (U = 1 eV on Cr)", "starting_structure": "a calculated one from the Alexandria database"}, "ground_state": {"method": "r²SCAN+U", "program": "dft", "energy_above_hull_meV_per_atom": 79, "magnetic_order": "antiferromagnetic"}, "notes_on_the_results": {"notes": ["The gap of these bands, 1.37 eV, is well under HSE06's, 2.46, but HSE06 can overstate the gaps of such compounds, so either may be the nearer.", "The magnetic cell is twice as large as the crystal's primitive cell. That folds the bands, so the next band can be the same one, brought from another wavevector.", "The remaining notes are on the crystal's structure and ground state.", "Another structure of this formula, one from Alexandria in space group R-3, lies 66 meV per atom below the crystal."], "on_the_method": {"known_error": "We have no test on magnets or on bands as narrow as its holes', whose masses depend strongly on the functional and the U, and whose real carriers often hop as small polarons."}}, "run_times": {"this_property": ["r²SCAN+U single point with band energies, 6 runs (40 atoms, 96 k-points, spin-polarised): from 45 s (bands at 39 k-points) to 2.9 min (bands at 320 k-points) on 16 vCPUs, summing to 13 min.", "BoltzTraP2, band interpolation and Boltzmann transport (40 atoms, 14 bands, 637 irreducible k-points): 24 s on 4 vCPUs (AMD EPYC).", "Together these used 3.6 vCPU-hours."]}}